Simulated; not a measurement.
{"material": "amorphous SiO₂/largely crystalline HfO₂ with an oxide layer of 50% Mg and 50% Tm, at 3.6×10¹⁴ cations/cm²", "family": "thinner and thicker dipole layers between amorphous silica and largely crystalline hafnia", "design": {"dopant": "Mg", "codopant": "Tm", "share": 50, "cations": 4}, "added_cations_1e14_per_cm2": {"Mg": 1.81, "Tm": 1.81}, "method": "Learned potentials made this structure. NEP89 quenched the two films, and PET-MAD relaxed them, and then, with every mass set to 25 u, melted the middle of the stack at 5000 K, held it at 3200 K for 4.5 ps, cooled it to 1400 K in 9 ps and then to 100 K, and relaxed it. r²SCAN in our DFT code at 500 eV (PAW, Γ point, dipole correction) then relaxed it for up to 12 steps, towards 0.12 eV/Å. Atoms tagged 0 stayed where the potentials put them, and those tagged 2 moved as one body. The undoped stacks' and crystalline oxides' values were calculated beforehand in our DFT code, with the same PAW files. A threshold shift is the vacuum step of a blank, which is the same stack with a layer of HfO₂, less this stack's. The learned potential is poor for open 4f shells, so it melted Lu in place of Tm, and only the DFT relaxation tells the two apart. There Tm is trivalent, with its 4f electrons held in the core, so their levels are left out of the gap. The blank's layer has as many cations as this one. What HSE06 adds to the blank is taken from a blank with eight. No cell was tested for whether bonds still join the silica to the hafnia.", "check_against_measurements": "At this dose the method failed its check. With La, Al and Y, mean shifts from the blank were 0.165 V off, where predicting no shift gives 0.166, though the three came out in the measured order. From the stack with no layer, which wasn't the check's zero, they were 0.05 V off. The measured values were interpolated or scaled from other doses, and the other elements and quantities are unchecked at this one. Measured with Mg alone, in other stacks: −0.2 V (Ritzenthaler et al., ICICDT 2015) and −0.5 V (Sato et al., VLSI Symposium 2008), both at unknown doses. No measured shift was compared for Tm.", "limits": "There is no silicon channel, gate metal or fixed charge, and the layer was put at the interface by hand. The potentials have no explicit long-range electrostatics. PET-MAD's energies favour large dipoles more than r²SCAN's do, so it probably exaggerates differences between layers. The slab's free faces can set its gap. The melt's height is fixed by an assumed volume for each oxide, which the added thickness mostly repeats.", "note": "This is one small glass. Its step scatters from glass to glass by 0.6 to 1.2 V, depending on the layer, so only the mean of many is a prediction. A state's shares are as our DFT code divides it among the atoms, and another division would give other shares.", "caution": "Some of these results are doubtful; see the notes after them.", "zero_of_the_shifts": "The blank only adds HfO₂ to HfO₂, which should shift nothing, yet its vacuum step lies 0.21 ± 0.05 V from that of the stack with no layer, for an unknown cause. So the zero of these shifts is unsure by about that much, and those from the blank were mostly more negative than the measured ones.", "threshold_shift_of_all_cells_V": {"mean": -0.26, "standard_error": 0.084, "cells": 127, "mean_from_the_stack_with_no_layer": -0.047}, "r2SCAN": {"vacuum_step_hafnia_less_silica_eV": 0.03, "slab_gap_eV": 3.782, "highest_filled_state_shares": {"O": 0.94, "Si": 0.0, "Hf": 0.06, "Mg": 0.0, "Tm": 0.0}, "lowest_empty_state_shares": {"O": 0.45, "Si": 0.03, "Hf": 0.51, "Mg": 0.0, "Tm": 0.0}, "threshold_shift_V": -1.359, "largest_force_left_eV_per_angstrom": 0.109, "dopants": {"Mg": {"effective_coordination_number": 4.14, "oxygen_bond_angstrom": 2.037, "share_of_its_oxygens_on_Si": 0.67, "share_of_its_oxygens_on_Hf": 0.67}, "Tm": {"effective_coordination_number": 5.13, "oxygen_bond_angstrom": 2.218, "share_of_its_oxygens_on_Si": 0.3, "share_of_its_oxygens_on_Hf": 0.8}}, "Si_O_Si_bridges": 42, "oxygens_on_one_Si": 12, "O_O_bonds": 0}, "structure_from_the_learned_potentials": {"cell_angstrom": [10.5, 10.5, 28.0], "elements": "O Si O O Si O O O Si O O O Si Si O O Si O O Si Si Si O O O O O O O Si Si O O Si O Si Si O Si O O O O O O O Si O O Si O Si O Si O Si O O O Si O O O Si O O Si Si O O O O O O Hf O O Hf O Hf O Hf O O Hf O O O O O O Hf O O Hf Hf O O Hf O Hf O O O O O O Hf Hf Hf O Hf O Hf Hf O Hf O O O O Hf O O O Hf Hf O O Hf O O O Hf O O Hf O O O Hf O O O Mg O O O Tm O Tm Mg O", "tags": "111010011110011110000000011011011100110100001000111110100110100100001011222122221211212122112121111122112111112221121122112212211222121112221221111111111", "positions_angstrom": [[6.502, 8.864, 15.127], [7.786, 9.055, 16.052], [5.921, 6.086, 9.399], [5.727, 4.44, 7.545], [10.418, 8.0, 11.647], [9.86, 3.636, 6.145], [4.069, 10.345, 7.884], [7.366, 7.835, 10.522], [1.197, 3.171, 10.948], [6.85, 3.861, 9.914], [4.67, 8.034, 10.231], [3.89, 1.062, 5.541], [5.192, 7.603, 6.329], [6.044, 1.069, 11.08], [0.998, 4.526, 10.056], [3.119, 6.0, 9.555], [1.477, 6.015, 9.571], [2.062, 2.992, 5.894], [9.553, 6.292, 6.303], [6.739, 4.906, 8.702], [4.602, 10.347, 6.338], [10.162, 10.208, 6.771], [0.714, 2.523, 8.081], [4.682, 3.587, 5.457], [3.867, 2.398, 7.8], [5.913, 7.567, 12.55], [2.735, 3.1, 11.423], [0.279, 1.008, 5.974], [9.013, 2.414, 9.555], [8.491, 8.621, 9.608], [3.622, 2.554, 6.18], [9.249, 7.158, 12.44], [4.882, 1.662, 12.028], [5.93, 8.405, 11.179], [6.201, 0.14, 6.506], [4.479, 6.776, 9.173], [2.156, 1.549, 14.308], [0.846, 1.684, 10.335], [4.22, 1.172, 8.826], [3.29, 0.904, 10.134], [7.399, 4.626, 5.569], [4.439, 8.884, 5.631], [8.222, 4.952, 8.016], [5.248, 6.187, 5.535], [5.703, 1.332, 9.495], [1.017, 6.368, 8.011], [5.783, 4.693, 5.952], [9.318, 7.638, 8.639], [7.443, 8.525, 17.617], [9.684, 4.047, 12.934], [2.45, 0.851, 12.792], [3.318, 1.593, 11.628], [4.686, 7.736, 17.672], [8.778, 4.847, 6.47], [6.149, 9.984, 11.357], [7.301, 9.563, 7.009], [8.658, 9.953, 6.23], [0.165, 3.058, 12.166], [0.762, 8.475, 12.938], [10.303, 7.266, 7.395], [7.409, 1.844, 11.483], [10.142, 0.188, 8.325], [4.367, 7.405, 7.7], [8.04, 3.087, 10.666], [7.586, 9.566, 8.611], [0.325, 8.695, 6.741], [10.347, 1.604, 9.092], [0.586, 2.57, 6.466], [8.572, 4.329, 11.665], [6.732, 8.081, 6.606], [9.607, 9.107, 10.701], [0.854, 7.101, 10.615], [8.843, 9.473, 20.528], [5.344, 6.75, 20.728], [1.845, 8.224, 22.114], [9.867, 8.127, 18.233], [3.586, 1.828, 22.537], [0.091, 0.388, 21.007], [5.337, 4.221, 20.531], [0.091, 5.637, 21.014], [5.409, 0.447, 16.855], [5.346, 8.223, 22.118], [3.677, 5.321, 18.86], [0.725, 2.168, 14.639], [7.092, 0.386, 21.015], [3.243, 2.732, 17.52], [7.09, 1.826, 22.542], [0.761, 2.809, 17.73], [0.094, 9.519, 22.481], [1.842, 6.75, 20.726], [1.348, 7.504, 15.276], [8.862, 6.389, 17.753], [1.84, 1.5, 20.722], [0.254, 0.031, 18.767], [8.838, 2.973, 22.118], [1.301, 8.465, 18.736], [5.69, 3.75, 17.675], [3.63, 0.127, 18.919], [6.589, 2.043, 17.16], [7.272, 5.871, 18.933], [1.838, 2.972, 22.115], [7.097, 9.52, 22.491], [10.344, 5.374, 18.756], [5.963, 2.974, 15.369], [3.593, 7.08, 22.537], [9.502, 5.54, 15.977], [2.328, 0.285, 15.313], [5.504, 5.752, 18.028], [3.986, 3.674, 16.014], [2.924, 7.02, 16.424], [0.09, 1.825, 22.538], [3.592, 5.637, 21.012], [8.843, 6.75, 20.727], [5.236, 9.63, 18.275], [1.777, 4.489, 18.311], [8.841, 1.503, 20.725], [10.208, 6.982, 14.411], [6.837, 5.605, 13.822], [3.596, 9.522, 22.489], [0.095, 7.077, 22.542], [0.088, 5.214, 13.534], [8.84, 9.943, 18.405], [5.349, 9.47, 20.532], [5.342, 1.499, 20.728], [7.008, 6.082, 16.46], [8.845, 8.224, 22.115], [7.091, 5.635, 21.016], [1.785, 6.698, 18.063], [3.827, 7.905, 14.682], [3.591, 0.386, 21.012], [7.081, 4.268, 22.492], [1.848, 9.471, 20.528], [2.298, 9.069, 17.252], [5.338, 2.974, 22.117], [8.284, 3.035, 16.726], [3.291, 2.694, 14.485], [5.661, 7.168, 14.626], [8.832, 4.222, 20.534], [7.096, 7.076, 22.543], [1.838, 4.221, 20.532], [7.391, 4.39, 15.33], [0.084, 4.268, 22.488], [3.587, 4.271, 22.489], [7.066, 0.427, 18.868], [2.219, 9.065, 14.252], [8.964, 8.136, 15.457], [2.225, 4.904, 16.323], [8.378, 0.03, 16.48], [2.111, 0.933, 17.491], [8.787, 3.485, 14.138], [10.31, 3.422, 15.974], [7.537, 6.284, 12.118], [4.603, 5.719, 15.951]]}, "structure_after_r2SCAN": {"cell_angstrom": [10.5, 10.5, 28.0], "elements": "O Si O O Si O O O Si O O O Si Si O O Si O O Si Si Si O O O O O O O Si Si O O Si O Si Si O Si O O O O O O O Si O O Si O Si O Si O Si O O O Si O O O Si O O Si Si O O O O O O Hf O O Hf O Hf O Hf O O Hf O O O O O O Hf O O Hf Hf O O Hf O Hf O O O O O O Hf Hf Hf O Hf O Hf Hf O Hf O O O O Hf O O O Hf Hf O O Hf O O O Hf O O Hf O O O Hf O O O Mg O O O Tm O Tm Mg O", "tags": "111010011110011110000000011011011100110100001000111110100110100100001011222122221211212122112121111122112111112221121122112212211222121112221221111111111", "positions_angstrom": [[6.668, 8.847, 15.026], [7.937, 9.061, 15.96], [5.922, 6.084, 9.388], [5.727, 4.44, 7.545], [10.459, 8.016, 11.63], [9.86, 3.636, 6.145], [4.069, 10.345, 7.884], [7.385, 7.831, 10.5], [1.219, 3.158, 10.917], [6.853, 3.847, 9.897], [4.687, 8.035, 10.223], [3.89, 1.062, 5.541], [5.192, 7.603, 6.329], [6.068, 1.06, 11.06], [1.01, 4.517, 10.033], [3.124, 5.993, 9.54], [1.483, 6.011, 9.564], [2.062, 2.992, 5.894], [9.553, 6.292, 6.303], [6.739, 4.906, 8.702], [4.602, 10.347, 6.338], [10.162, 10.208, 6.771], [0.714, 2.523, 8.081], [4.682, 3.587, 5.457], [3.867, 2.398, 7.8], [5.955, 7.546, 12.529], [2.757, 3.109, 11.393], [0.279, 1.008, 5.974], [9.015, 2.417, 9.523], [8.507, 8.63, 9.609], [3.622, 2.554, 6.18], [9.294, 7.172, 12.415], [4.909, 1.681, 11.991], [5.953, 8.395, 11.174], [6.201, 0.14, 6.506], [4.479, 6.776, 9.173], [2.218, 1.507, 14.257], [0.875, 1.666, 10.303], [4.22, 1.172, 8.826], [3.297, 0.911, 10.121], [7.399, 4.626, 5.569], [4.439, 8.884, 5.631], [8.222, 4.952, 8.016], [5.248, 6.187, 5.535], [5.713, 1.316, 9.473], [1.017, 6.368, 8.011], [5.783, 4.693, 5.952], [9.318, 7.638, 8.639], [7.614, 8.516, 17.528], [9.737, 4.041, 12.872], [2.475, 0.839, 12.734], [3.345, 1.605, 11.608], [4.869, 7.698, 17.57], [8.778, 4.847, 6.47], [6.168, 9.978, 11.346], [7.301, 9.563, 7.009], [8.658, 9.953, 6.23], [0.169, 3.011, 12.107], [0.849, 8.472, 12.893], [10.303, 7.266, 7.395], [7.439, 1.83, 11.449], [10.142, 0.188, 8.325], [4.367, 7.405, 7.7], [8.055, 3.088, 10.648], [7.586, 9.566, 8.611], [0.325, 8.695, 6.741], [10.347, 1.604, 9.092], [0.586, 2.57, 6.466], [8.612, 4.328, 11.616], [6.732, 8.081, 6.606], [9.632, 9.124, 10.686], [0.867, 7.104, 10.587], [9.029, 9.44, 20.43], [5.53, 6.717, 20.63], [2.03, 8.192, 22.015], [10.039, 8.095, 18.164], [3.772, 1.796, 22.439], [0.276, 0.355, 20.909], [5.523, 4.188, 20.433], [0.276, 5.604, 20.916], [5.572, 0.392, 16.762], [5.532, 8.191, 22.02], [3.841, 5.281, 18.759], [0.795, 2.136, 14.568], [7.278, 0.353, 20.916], [3.428, 2.68, 17.452], [7.275, 1.793, 22.444], [0.931, 2.756, 17.655], [0.28, 9.487, 22.382], [2.027, 6.717, 20.627], [1.48, 7.402, 15.199], [9.025, 6.378, 17.671], [2.026, 1.468, 20.623], [0.438, -0.002, 18.67], [9.024, 2.94, 22.02], [1.479, 8.417, 18.653], [5.882, 3.726, 17.559], [3.801, 0.071, 18.821], [6.754, 1.982, 17.081], [7.445, 5.854, 18.834], [2.024, 2.939, 22.016], [7.283, 9.487, 22.392], [10.494, 5.322, 18.619], [6.081, 2.9, 15.28], [3.779, 7.047, 22.439], [9.619, 5.542, 15.875], [2.41, 0.242, 15.247], [5.664, 5.714, 17.957], [4.123, 3.612, 15.932], [3.056, 6.943, 16.357], [0.276, 1.792, 22.44], [3.777, 5.604, 20.914], [9.028, 6.718, 20.628], [5.418, 9.59, 18.19], [1.944, 4.429, 18.244], [9.026, 1.47, 20.627], [10.318, 6.943, 14.353], [6.918, 5.568, 13.766], [3.782, 9.489, 22.391], [0.281, 7.045, 22.444], [0.18, 5.203, 13.407], [9.025, 9.914, 18.314], [5.535, 9.438, 20.434], [5.528, 1.466, 20.63], [7.133, 6.095, 16.363], [9.03, 8.191, 22.017], [7.277, 5.603, 20.918], [1.945, 6.645, 18.006], [3.96, 7.876, 14.659], [3.777, 0.354, 20.913], [7.267, 4.235, 22.394], [2.034, 9.438, 20.43], [2.444, 9.007, 17.148], [5.524, 2.941, 22.019], [8.423, 3.013, 16.64], [3.369, 2.636, 14.42], [5.791, 7.139, 14.624], [9.018, 4.19, 20.436], [7.281, 7.043, 22.445], [2.024, 4.188, 20.433], [7.472, 4.359, 15.282], [0.269, 4.235, 22.39], [3.772, 4.238, 22.391], [7.241, 0.408, 18.773], [2.318, 8.999, 14.248], [9.133, 8.153, 15.385], [2.343, 4.827, 16.25], [8.521, 0.038, 16.398], [2.262, 0.884, 17.424], [8.87, 3.487, 14.088], [10.454, 3.441, 15.924], [7.588, 6.295, 12.092], [4.734, 5.647, 15.88]]}, "notes_on_the_results": {"known_limit": "Where our DFT code holds a lanthanide's 4f shell in the core, it uses pslibrary's PAW files with an added f projector. That projector was set by agreement with VASP, so a repeat in VASP isn't wholly independent. "}, "run_times": ["melt and quench of 2 cells with the learned potential PET-MAD, 64 runs (153 atoms): 1,889 to 3,567 s each on 4 vCPUs (AMD EPYC, Intel Xeon).", "r²SCAN relaxation in our DFT code, 128 runs (153 atoms): 100 to 646 s each on 16 vCPUs (AMD EPYC, Intel Xeon).", "HSE06 single point in our DFT code, 4 runs (153 atoms): 414 to 759 s each on 16 vCPUs (AMD EPYC)."]}